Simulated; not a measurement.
{"formula": "Ca2RuIr3Si4", "space_group": "P-4m2", "property": "Mössbauer parameters", "of": {"nucleus": "193Ir"}, "method": {"name": "r²SCAN", "program": "dft", "known_error": "These runs use's own PAW data, which differ from the ground state's."}, "notes": ["Spin–orbit coupling is left out, which can move the gradients at and beside Ir. In our tests it moved some heavy elements' by next to nothing, and Bi's in Bi₂Se₃ by over half."], "values": {"sites": {"Ir1": {"isomer_shift_mm_per_s": 0.35, "quadrupole_splitting_mm_per_s": 5.35, "Vzz_1e21_V_per_m2": 34.7, "asymmetry": 0, "Vzz_axis": "along c"}, "Ir2": {"isomer_shift_mm_per_s": 1.54, "quadrupole_splitting_mm_per_s": -1.62, "Vzz_1e21_V_per_m2": -10.5, "asymmetry": 0.1, "Vzz_axis": "along c (towards a neighbouring Si)"}}, "mean_isomer_shift_mm_per_s": 1.14}, "structure": {"cell": {"a": 4.159, "c": 9.691}, "sites": [["Ca", "2g", 0, 0.5, 0.2463], ["Ru", "1a", 0, 0, 0], ["Ir", "1b", 0.5, 0.5, 0], ["Ir", "2g", 0, 0.5, 0.6268], ["Si", "1c", 0.5, 0.5, 0.5], ["Si", "1d", 0, 0, 0.5], ["Si", "2g", 0, 0.5, 0.879]], "relaxed_in": "r²SCAN", "starting_structure": "a calculated one from the Alexandria database"}, "ground_state": {"method": "r²SCAN", "program": "dft", "energy_above_hull_meV_per_atom": 56, "magnetic_order": "none"}, "notes_on_the_results": {"notes": ["The parameters are for atoms at rest. Velocities are for the γ ray of 73 keV. The splitting has the sign of eQVzz, for the ground level's tabulated quadrupole moment Q of +751 mb (Stone, IAEA, INDC(NDS)-0833, 2021). A site's number counts its element's sites in the structure's order.", "By Löwdin's projections in the DFT code, Ir1's d orbitals hold 8.16 electrons, and dxy + dx²−y² − (dxz + dyz)/2 − dz² is −0.24, with z along the axis of Vzz; Ir2's d orbitals hold 8.20 electrons, and dxy + dx²−y² − (dxz + dyz)/2 − dz² is +0.02, with z along the axis of Vzz. These counts move charge from anions to cations, so they compare only between sites with like neighbours, and to about 0.03 electron. A positive imbalance makes Vzz more positive, but uneven p orbitals, which aren't counted, often outweigh it.", "The isomer shift is against Ir metal, from the density at the nucleus by a straight line that is fitted to the measured shifts of 7 sites. So few sites make the known error itself unsure, and five of them are complex ions, which we calculated in salts of our own choice."]}, "run_times": {"this_property": ["r²SCAN single point with electric field gradients (10 atoms, 2,352 k-points): 65 s on 4 vCPUs (Intel Xeon).", "r²SCAN single point with electric field gradients on a coarser k-mesh as a check (10 atoms, 1,152 k-points): 46 s on 4 vCPUs (Intel Xeon).", "r²SCAN single point (10 atoms, 576 k-points): 39 s on 4 vCPUs (Intel Xeon).", "Together these used 10 vCPU-minutes."]}}